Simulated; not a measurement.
{"material": "amorphous SiO₂/largely crystalline HfO₂ with an oxide layer of 75% Cs and 25% Mg", "family": "dipole layers between amorphous silica and largely crystalline hafnia", "design": {"dopant": "Cs", "codopant": "Mg", "share": 25}, "added_cations_1e14_per_cm2": {"Cs": 5.44, "Mg": 1.81}, "method": "Learned potentials made this structure. NEP89 quenched the two films, and PET-MAD relaxed them, and then, with every mass set to 25 u, melted the middle of the stack at 5000 K, held it at 3200 K for 4.5 ps, cooled it to 1400 K in 9 ps and then to 100 K, and relaxed it. r²SCAN at 500 eV (PAW, Γ point, dipole correction) then relaxed it for up to 12 steps, towards 0.12 eV/Å. Atoms tagged 0 stayed where the potentials put them, and those tagged 2 moved as one body. The undoped stacks' and crystalline oxides' values were calculated beforehand in the DFT code, with the same PAW files. A threshold shift is the vacuum step of a blank, which is the same stack with a layer of HfO₂, less this stack's.", "check_against_measurements": "This method missed its check: for six elements, differences between mean shifts were 0.32 V off, where 0.25 was allowed and predicting no change gives 0.44. That supports a large change's direction, and not its size. The other quantities are unchecked. No measured shift was compared for Cs.", "limits": "There is no silicon channel, gate metal or fixed charge, and the layer was put at the interface by hand. The potentials have no explicit long-range electrostatics. PET-MAD's energies favour large dipoles more than r²SCAN's do, so it probably exaggerates differences between layers. The slab's free faces can set its gap. The melt's height is fixed by an assumed volume for each oxide, which the added thickness mostly repeats.", "note": "This is one small glass. Its step scatters from glass to glass by 0.6 to 1.2 V, depending on the layer, so only the mean of many is a prediction. A state's shares are as the DFT code divides it among the atoms, and another division would give other shares.", "zero_of_the_shifts": "The blank only adds HfO₂ to HfO₂, which should shift nothing, yet its vacuum step lies 0.26 ± 0.05 V from that of the stack with no layer, for an unknown cause. So the zero of these shifts is unsure by about that much, and those from the blank were mostly more negative than the measured ones.", "threshold_shift_of_all_cells_V": {"mean": -1.752, "standard_error": 0.116, "cells": 122, "mean_from_the_stack_with_no_layer": -1.481}, "r2SCAN": {"vacuum_step_hafnia_less_silica_eV": 1.608, "slab_gap_eV": 2.402, "highest_filled_state_shares": {"O": 0.95, "Si": 0.0, "Hf": 0.04, "Mg": 0.0, "Cs": 0.0}, "lowest_empty_state_shares": {"O": 0.61, "Si": 0.36, "Hf": 0.0, "Mg": 0.01, "Cs": 0.02}, "threshold_shift_V": -2.062, "largest_force_left_eV_per_angstrom": 0.06, "dopants": {"Cs": {"effective_coordination_number": 5.62, "oxygen_bond_angstrom": 3.099, "share_of_its_oxygens_on_Si": 0.57, "share_of_its_oxygens_on_Hf": 0.47}, "Mg": {"effective_coordination_number": 3.25, "oxygen_bond_angstrom": 1.956, "share_of_its_oxygens_on_Si": 0.67, "share_of_its_oxygens_on_Hf": 0.33}}, "Si_O_Si_bridges": 45, "oxygens_on_one_Si": 6, "O_O_bonds": 0}, "structure_from_the_learned_potentials": {"cell_angstrom": [10.5, 10.5, 30.0], "elements": "O O Si Si Si O O O Si O O Si O O Si O Si O Si Si O O O O O Si O Si O O O O Si O Si Si O O Si O O O O Si O O O O O O Si O O Si O O O O O O Si O Si O Si Si O O O Si Si O O O O O O O Hf O O Hf O Hf O Hf Hf O Hf O Hf Hf O O Hf O O O Hf O O O O O O Hf O O Hf O O Hf O O Hf O Hf O Hf O Hf Hf Hf O Hf O Hf O O O Hf O O O O O O O O O Hf O O Hf O Mg Cs Cs Cs Mg Cs Cs Cs O O O O", "tags": "1110001110011001101110100001111000000010001001111010111100111110101110002211112111212211122112112221222112211121111121111221221112121211221111121111111111111", "positions_angstrom": [[4.336, 3.865, 12.618], [9.224, 0.244, 11.013], [0.765, 6.795, 10.852], [5.177, 0.056, 6.872], [10.236, 8.836, 7.257], [8.065, 0.122, 8.571], [0.126, 2.363, 12.236], [1.803, 0.241, 10.46], [8.366, 4.92, 12.156], [1.141, 4.42, 7.651], [4.697, 5.555, 5.691], [0.347, 3.687, 11.221], [8.918, 0.77, 13.601], [2.021, 5.082, 5.286], [1.091, 3.98, 6.085], [1.714, 8.045, 11.417], [4.746, 9.536, 12.471], [6.965, 6.523, 6.834], [9.44, 0.047, 9.426], [4.902, 5.68, 9.271], [1.055, 6.434, 9.305], [5.476, 10.496, 8.434], [0.974, 5.258, 11.57], [4.266, 1.364, 6.472], [8.49, 2.088, 6.842], [3.159, 6.142, 5.817], [2.283, 10.496, 5.501], [5.673, 8.87, 9.546], [1.357, 2.964, 10.097], [10.321, 1.323, 8.984], [8.117, 6.606, 9.228], [9.384, 10.019, 6.462], [2.674, 8.983, 6.015], [4.204, 9.258, 6.592], [2.622, 1.268, 6.485], [8.585, 3.684, 6.498], [8.774, 4.814, 7.678], [2.877, 6.382, 7.404], [1.376, 1.432, 9.412], [6.706, 0.15, 6.265], [2.934, 7.616, 5.133], [1.292, 8.655, 6.846], [0.621, 10.205, 12.689], [8.154, 0.487, 6.993], [1.854, 2.555, 5.906], [9.798, 7.533, 11.02], [3.348, 5.129, 9.425], [5.813, 0.14, 12.827], [5.548, 5.307, 10.687], [9.471, 7.399, 7.065], [5.547, 4.779, 12.269], [7.084, 4.106, 5.907], [7.742, 6.388, 11.718], [9.937, 0.822, 12.407], [5.18, 7.355, 9.029], [4.87, 8.334, 13.591], [10.009, 3.853, 5.652], [5.543, 4.683, 8.055], [3.162, 9.953, 12.605], [7.203, 8.681, 10.243], [8.211, 7.404, 10.581], [7.473, 8.133, 14.054], [1.827, 9.689, 11.73], [2.164, 1.002, 8.044], [6.05, 7.337, 14.188], [2.068, 5.464, 8.467], [9.289, 4.165, 10.992], [4.773, 9.208, 10.839], [7.036, 4.007, 12.352], [8.352, 6.4, 7.697], [6.032, 5.204, 6.581], [10.206, 9.215, 8.838], [9.326, 3.278, 23.223], [1.821, 10.139, 22.604], [4.621, 1.39, 17.839], [6.338, 3.499, 16.322], [10.159, 8.549, 20.542], [2.264, 8.391, 20.998], [3.263, 8.539, 23.052], [10.393, 7.035, 15.603], [6.24, 5.406, 19.078], [9.759, 6.87, 17.431], [9.905, 8.622, 24.867], [5.814, 3.635, 21.965], [1.851, 1.544, 24.529], [3.032, 1.502, 22.866], [8.435, 9.154, 19.486], [4.98, 5.61, 22.011], [6.088, 5.265, 17.048], [4.08, 3.321, 23.018], [8.638, 1.36, 23.018], [1.122, 10.126, 20.611], [7.639, 0.367, 18.418], [6.762, 4.695, 23.763], [5.971, 10.337, 21.882], [2.002, 1.653, 21.073], [9.717, 6.972, 22.981], [7.164, 7.686, 24.794], [5.888, 6.559, 23.842], [2.318, 3.342, 19.107], [9.832, 10.114, 22.727], [1.456, 3.494, 22.729], [1.932, 8.59, 24.682], [6.694, 1.974, 22.522], [6.455, 8.909, 20.28], [0.578, 6.865, 24.442], [1.675, 6.754, 22.744], [9.912, 1.978, 21.33], [6.143, 6.921, 20.595], [2.285, 5.168, 20.912], [1.844, 4.97, 24.752], [6.491, 1.688, 17.361], [10.096, 0.177, 19.249], [5.862, 6.84, 15.725], [8.795, 1.644, 19.673], [7.894, 0.342, 20.976], [8.671, 5.182, 22.983], [8.342, 5.437, 17.377], [0.876, 3.46, 20.646], [0.66, 6.511, 18.797], [0.788, 6.88, 20.786], [2.975, 5.115, 23.043], [0.463, 3.327, 24.423], [9.188, 5.237, 13.478], [8.334, 8.482, 23.389], [9.847, 1.362, 24.71], [3.485, 1.69, 19.454], [4.742, 3.431, 20.216], [7.543, 4.471, 21.253], [7.331, 10.276, 23.386], [3.802, 5.002, 19.391], [9.868, 5.153, 24.764], [6.722, 0.713, 15.715], [5.348, 8.33, 22.605], [7.384, 6.903, 22.354], [4.549, 0.93, 20.986], [3.893, 6.706, 24.104], [4.259, 10.463, 23.29], [4.135, 5.126, 17.423], [2.344, 0.047, 19.078], [8.381, 4.813, 19.447], [4.319, 6.898, 19.789], [8.148, 6.969, 19.671], [0.639, 10.212, 24.316], [7.484, 2.981, 18.809], [7.28, 10.33, 14.118], [2.68, 5.869, 14.443], [0.508, 10.409, 16.572], [4.157, 1.95, 14.606], [9.098, 7.013, 14.208], [6.062, 2.012, 10.423], [9.169, 3.172, 15.429], [4.391, 8.859, 17.763], [5.726, 6.012, 13.315], [9.935, 3.413, 19.168], [10.033, 5.155, 21.107], [8.996, 8.621, 17.645]]}, "structure_after_r2SCAN": {"cell_angstrom": [10.5, 10.5, 30.0], "elements": "O O Si Si Si O O O Si O O Si O O Si O Si O Si Si O O O O O Si O Si O O O O Si O Si Si O O Si O O O O Si O O O O O O Si O O Si O O O O O O Si O Si O Si Si O O O Si Si O O O O O O O Hf O O Hf O Hf O Hf Hf O Hf O Hf Hf O O Hf O O O Hf O O O O O O Hf O O Hf O O Hf O O Hf O Hf O Hf O Hf Hf Hf O Hf O Hf O O O Hf O O O O O O O O O Hf O O Hf O Mg Cs Cs Cs Mg Cs Cs Cs O O O O", "tags": "1110001110011001101110100001111000000010001001111010111100111110101110002211112111212211122112112221222112211121111121111221221112121211221111121111111111111", "positions_angstrom": [[4.228, 3.881, 12.378], [9.188, 0.302, 10.974], [0.702, 6.821, 10.826], [5.177, 0.056, 6.872], [10.236, 8.836, 7.257], [8.065, 0.122, 8.571], [0.054, 2.394, 12.222], [1.643, 0.245, 10.407], [8.292, 4.894, 12.13], [1.141, 4.42, 7.651], [4.697, 5.555, 5.691], [0.262, 3.708, 11.208], [8.764, 0.817, 13.558], [2.021, 5.082, 5.286], [1.091, 3.98, 6.085], [1.617, 8.087, 11.399], [4.596, 9.577, 12.327], [6.965, 6.523, 6.834], [9.444, 0.064, 9.411], [4.886, 5.728, 9.24], [1.061, 6.451, 9.286], [5.476, 10.496, 8.434], [0.876, 5.28, 11.529], [4.266, 1.364, 6.472], [8.49, 2.088, 6.842], [3.159, 6.142, 5.817], [2.283, 10.496, 5.501], [5.609, 8.89, 9.493], [1.276, 2.984, 10.072], [10.281, 1.342, 8.884], [8.052, 6.59, 9.218], [9.384, 10.019, 6.462], [2.674, 8.983, 6.015], [4.204, 9.258, 6.592], [2.622, 1.268, 6.485], [8.585, 3.684, 6.498], [8.774, 4.814, 7.678], [2.877, 6.382, 7.404], [1.313, 1.463, 9.379], [6.706, 0.15, 6.265], [2.934, 7.616, 5.133], [1.292, 8.655, 6.846], [0.508, 10.247, 12.682], [8.154, 0.487, 6.993], [1.854, 2.555, 5.906], [9.738, 7.564, 10.925], [3.351, 5.114, 9.398], [5.692, 0.143, 12.675], [5.538, 5.477, 10.665], [9.471, 7.399, 7.065], [5.449, 4.826, 12.21], [7.084, 4.106, 5.907], [7.744, 6.434, 11.764], [9.83, 0.872, 12.409], [5.132, 7.39, 8.915], [4.605, 8.302, 13.334], [10.009, 3.853, 5.652], [5.543, 4.683, 8.055], [3.045, 10.078, 12.489], [7.117, 8.671, 10.218], [8.139, 7.411, 10.565], [7.174, 8.198, 13.995], [1.692, 9.728, 11.702], [2.164, 1.002, 8.044], [5.752, 7.409, 14.099], [2.068, 5.464, 8.467], [9.204, 4.165, 10.936], [4.622, 9.239, 10.701], [6.93, 4.036, 12.26], [8.352, 6.4, 7.697], [6.032, 5.204, 6.581], [10.206, 9.215, 8.838], [8.714, 3.518, 22.946], [1.209, 10.379, 22.327], [4.023, 1.618, 17.533], [5.747, 3.713, 16.028], [9.552, 8.82, 20.266], [1.64, 8.64, 20.714], [2.651, 8.779, 22.776], [9.959, 7.26, 15.462], [5.667, 5.623, 18.885], [9.136, 7.14, 17.226], [9.293, 8.862, 24.591], [5.22, 3.872, 21.731], [1.239, 1.784, 24.252], [2.42, 1.742, 22.589], [7.834, 9.43, 19.213], [4.371, 5.855, 21.706], [5.56, 5.434, 16.868], [3.468, 3.561, 22.742], [8.026, 1.599, 22.742], [0.517, 10.39, 20.336], [7.018, 0.623, 18.187], [6.15, 4.935, 23.487], [5.36, 10.584, 21.618], [1.421, 1.914, 20.778], [9.105, 7.212, 22.705], [6.552, 7.925, 24.517], [5.276, 6.799, 23.566], [1.751, 3.609, 18.821], [9.22, 10.354, 22.451], [0.844, 3.734, 22.453], [1.32, 8.83, 24.406], [6.052, 2.191, 22.264], [5.866, 9.172, 20.011], [-0.034, 7.105, 24.166], [1.063, 6.994, 22.467], [9.342, 2.222, 21.044], [5.525, 7.2, 20.328], [1.686, 5.421, 20.637], [1.232, 5.209, 24.475], [5.911, 1.93, 17.113], [9.494, 0.446, 18.952], [5.356, 7.056, 15.618], [8.202, 1.902, 19.413], [7.301, 0.614, 20.719], [8.059, 5.422, 22.707], [7.758, 5.675, 17.108], [0.293, 3.712, 20.368], [0.038, 6.752, 18.55], [0.169, 7.152, 20.544], [2.363, 5.355, 22.767], [-0.149, 3.567, 24.147], [9.108, 5.169, 13.459], [7.722, 8.722, 23.112], [9.235, 1.602, 24.434], [2.898, 1.932, 19.172], [4.158, 3.633, 19.964], [6.981, 4.622, 20.992], [6.719, 10.515, 23.11], [3.237, 5.235, 19.179], [9.256, 5.393, 24.487], [6.279, 0.946, 15.487], [4.736, 8.57, 22.329], [6.772, 7.13, 22.068], [3.935, 1.12, 20.678], [3.281, 6.945, 23.827], [3.647, 10.703, 23.014], [3.583, 5.334, 17.201], [1.736, 0.296, 18.79], [7.816, 5.071, 19.233], [3.735, 7.168, 19.479], [7.576, 7.224, 19.364], [0.027, 10.452, 24.04], [6.926, 3.25, 18.458], [7.055, 10.442, 14.079], [2.213, 6.023, 14.704], [0.078, 10.44, 16.314], [3.686, 2.058, 14.385], [8.751, 7.009, 14.034], [5.998, 2.038, 10.43], [8.785, 3.294, 15.622], [3.81, 9.111, 17.497], [5.643, 5.991, 13.316], [9.362, 3.675, 18.887], [9.429, 5.408, 20.838], [8.397, 8.91, 17.357]]}, "run_times": ["melt and quench of 2 cells with the learned potential PET-MAD, 64 runs (157 atoms): 2,923 to 5,324 s each on 4 vCPUs (AMD EPYC, Intel Xeon).", "r²SCAN relaxation, 126 runs (157 atoms): 111 to 1,093 s each on 16 vCPUs (AMD EPYC, Intel Xeon).", "HSE06 single point, 4 runs (157 atoms): 379 to 848 s each on 16 vCPUs (AMD EPYC, Intel Xeon)."]}